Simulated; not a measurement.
{"formula": "Cs2LiPdF6", "space_group": "C2/m", "property": "magnetic ground state among collinear orders", "method": {"name": "r²SCAN", "program": "dft", "known_error": "On insulators without a U in our tests, it told rightly whether a magnet has a net moment or is an antiferromagnet in 124 of 135, missed measured ordered moments by 0.4 μB on average, and gave an order to 9 of 22 that really have none. Its competing phases and elements may have used any of our builds. Put on one zero, their energies agreed within 0.13 meV per atom in nine of ten, but about one magnetic run in fifty ended in another state."}, "notes": ["The moments are spins alone, and a site's is that within a sphere whose radius is about 0.4 of its atom's shortest bond.", "A label such as F2 counts that element's sites, in the structure's order."], "caution": "Some of these results are doubtful; see the notes after them.", "structure": {"cell": {"a": 10.692, "b": 6.299, "c": 5.209, "beta": 90.61}, "sites": [["Cs", "4i", 0.3373, 0, 0.2335], ["Li", "2a", 0, 0, 0], ["Pd", "2c", 0, 0, 0.5], ["F", "4i", 0.1437, 0, 0.7282], ["F", "8j", 0.0755, 0.2152, 0.2407]], "relaxed_in": "r²SCAN", "starting_structure": "a calculated one from the Alexandria database"}, "values": {"magnetic_order": "ferromagnetic", "kind_of_order_is_decided_in_this_method": false, "net_moment_μB_per_formula_unit": 1.0, "magnetisation_T": 0.066, "site_moments_μB": {"Pd": 0.59, "F2": 0.09}, "list_of_orders_from_another_structure_or_filling": [{"order": "spins opposed in all of the Pd–Pd pairs at 5.21 Å and none at 6.20 Å", "energy_meV_per_magnetic_atom": 0.0}, {"order": "spins opposed in none of the Pd–Pd pairs at 5.21 Å and half at 6.20 Å", "energy_meV_per_magnetic_atom": 0.0}, {"order": "parallel spins", "energy_meV_per_magnetic_atom": 0}, {"order": "spins opposed in all of the Pd–Pd pairs at 5.21 Å and all at 6.20 Å", "energy_meV_per_magnetic_atom": 0.1}]}, "ground_state": {"method": "r²SCAN", "program": "dft", "energy_above_hull_meV_per_atom": 47}, "notes_on_the_results": {"notes": ["By their coarse meshes of k-points, the list's energies can be several meV off.", "The runs in the list of orders had another structure, spin state or filling of the orbitals than the ground state, so their energies don't measure the coupling of its spins.", "The lowest orders that were compared lie within 1 meV per magnetic atom of each other, so in this method the crystal would order only below about 10 K, if at all, unless other pairs of spins couple more strongly.", "The crystal's relaxation began in space group P-3m1 with 10 atoms in the primitive cell, and didn't keep that symmetry.", "The magnetic order is undecided, since the lowest states are too close to rank with confidence. One of them has opposed spins and no net moment, and the values are for another.", "This is the lowest state found from 12 collinear starts. The list's distances and energies, per Pd, are from rougher runs with fewer k-points, on one structure close to the final one. With the two compared states relaxed and with the full k-points, the best other state lies within 0.1 meV per Pd of it. In the rougher runs, an opposed order at 0.0 meV per Pd has a gap in r²SCAN that is 0.05 eV wider than parallel spins'. The list leaves out further states, from +0.1 up.", "The starting structure's symmetry leaves electrons in a partly filled degenerate level, so strains that split it were tried too, and led to this state.", "Parallel spins gain 223 meV per Pd on leaving the crystal's symmetry, under which the electrons share a degenerate level's orbitals equally. That comes from filling some of those orbitals rather than others, together with the distortion, and mostly from the filling if the atoms hardly move.", "Without a U, the gap in r²SCAN of a compound with moments on an open d shell can be several times too narrow."]}}